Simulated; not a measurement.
{"formula": "ErCoGe2", "space_group": "Cmcm", "property": "electric field gradients and quadrupole couplings", "method": {"name": "r²SCAN", "program": "our DFT code", "known_error": "In our tests on 74 crystals, 83 quadrupole couplings of various elements lay typically 10% from the measured ones, and within 25% four times in five, though small ones can be far off."}, "notes": ["The gradients are for atoms at rest. Vzz is the tensor's principal value of largest size. A coupling is the size of eQVzz/h, for the isotope's tabulated quadrupole moment Q (Stone, IAEA, INDC(NDS)-0833, 2021). A site's number counts its element's sites in the structure's order.", "In our tests on five metals of lanthanides with 4f in the core, each relaxed in both codes, our DFT code's and VASP's gradients at atoms other than the lanthanide and Pt differed by up to a quarter, and small ones and their asymmetries by more.", "Any hyperfine field from the 4f moments of Er is left out.", "The remaining notes are on the crystal's structure and ground state.", "A real form can lie above another if it is made at high pressure or temperature. DFT can also misrank two forms, as r²SCAN puts rutile above anatase, and hcp Co above bcc.", "Er is calculated as trivalent, with its 4f electrons held in the core, so their moment and levels are left out. Its PAW file is pslibrary's, regenerated with an added f projector that was set by agreement with VASP.", "r²SCAN puts the magnetic metals Cr, Fe and Co too low in energy beside many of their compounds, so one that has been made can seem unstable, most of all where that element is among its competing phases."], "caution": "Some of these results are doubtful; see the notes after them.", "structure": {"cell": {"a": 4.078, "b": 16.43, "c": 4.095}, "sites": [["Er", "4c", 0, 0.1105, 0.25], ["Co", "4c", 0, 0.32, 0.25], ["Ge", "4c", 0, 0.4556, 0.25], ["Ge", "4c", 0, 0.7493, 0.25]], "relaxed_in": "r²SCAN", "starting_structure": "a calculated one from the Materials Project"}, "values": {"sites": {"Er": {"Vzz_1e21_V_per_m2": null}, "Co": {"Vzz_1e21_V_per_m2": 0.36, "asymmetry": 0.68, "Vzz_axis": "along a", "isotope": "59Co", "quadrupole_coupling_size_MHz": 3.7, "highest_NQR_line_MHz": 0.753}, "Ge1": {"Vzz_1e21_V_per_m2": 8.44, "asymmetry": 0.53, "isotope": "73Ge", "quadrupole_coupling_size_MHz": 40.0, "highest_NQR_line_MHz": 6.51}, "Ge2": {"Vzz_1e21_V_per_m2": -5.39, "asymmetry": 0.1, "isotope": "73Ge", "quadrupole_coupling_size_MHz": 25.5, "highest_NQR_line_MHz": 4.25}}}, "ground_state": {"method": "r²SCAN", "program": "our DFT code", "energy_above_hull_meV_per_atom": 25, "magnetic_order_without_4f_moments": "none"}, "notes_on_the_results": {"notes": ["In 10²¹ V/m², Vzz comes out as +6.61 (asymmetry 0.16) at Er. That isn't given as a value, since the 4f electrons are frozen as a round shell, which leaves out their own gradient.", "At Co, a coarser mesh of k-points changes the gradient by 15%.", "By Löwdin's projections, Co's d orbitals hold 8.06 electrons, and dxy + dx²−y² − (dxz + dyz)/2 − dz² is +0.01, with z along the axis of Vzz. These counts move charge from anions to cations, so they compare only between sites with like neighbours, and to about 0.03 electron. A positive imbalance makes Vzz more positive, but uneven p orbitals, which aren't counted, often outweigh it.", "At Ge1 and Ge2, a coarser mesh of k-points may change the gradient by up to a quarter, or by 0.04 × 10²¹ V/m² where it is small.", "The remaining notes are on the crystal's structure and ground state.", "Another structure of this formula, one built by analogy in space group Immm, lies 16 meV per atom below the crystal."]}, "run_times": {"this_property": ["Our DFT code, r²SCAN single point with electric field gradients, 2 runs (8 atoms): 19 s (1,440 k-points) and 30 s (2,940 k-points) on 16 vCPUs (AMD EPYC).", "Our DFT code, r²SCAN single point (8 atoms, 630 k-points): 55 s on 4 vCPUs (AMD EPYC).", "Together these used 17 vCPU-minutes."]}}